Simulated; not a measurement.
{"material": "amorphous MgSrO₂ on GaN", "family": "amorphous insulators on GaN and silicon carbide", "design": {"channel": "GaN", "host": "Sr", "guest": "Mg", "share": 0.5, "nitrogen": 0}, "what": "one periodic stack of amorphous MgSrO₂ and GaN(0001), with two interfaces", "formula": "Ga120Mg30Sr30H18N120O69", "method": "Quenched from the melt with the learned potential PET-MAD, and partly relaxed in r²SCAN with the channel's inner planes held. The barriers use this stack's line-up, HSE06 edges for the channel, and dielectric-dependent PBE0 edges for the vibrating glass. The channel is two mirrored halves, whose backs are capped with hydrogen and face each other across a gap.", "check_against_measurements": {"summary": "Barriers for holes were compared with 18 photoemission values from three groups, mostly of simple oxides on GaN. A change of insulator within one group's values was 0.63 eV off, against 1.03 eV for predicting no change, but among the metal oxides alone it was hardly better than predicting no change. Barriers for electrons failed the same check (1.6 eV off, no better than no change), and oxynitrides, the interface's own dipole and the other properties are unchecked.", "properties": {"barrier for holes": {"bar": "missed, with an error in a change of 0.63 eV, where 0.5 was allowed and predicting no change gives 1.03", "least_change_taken_as_resolved": "0.65 eV"}}, "failed": {"barrier for electrons": "an error in a change of 1.63 eV, against a bar of 0.50 and 1.60 for predicting no change"}}, "known_limit": "Against 12 measured cases on GaN and SiC, ten of this method's conduction edges were within about 0.8 eV, as often high as low. MgO's was about 3 eV too low, and that of an oxide of Al and Ti 1.5 eV too high. So a change in the barrier for electrons between insulators was no better than predicting none.", "caveats": ["By our own rule, a cell is partly crystallised if its cations' strongest Bragg peak is over half a perfect crystal's. Glassy ones have 0.15 to 0.4 of it, and some lie between.", "The hybrid's gaps of these glasses can miss those of real films by about 2 eV either way. Silica's is 9.9 eV against a measured 8.9 (Afanas'ev and Stesmans, 2000), and MgO's barriers on GaN are 2.3 eV for holes and 0.1 for electrons, against a measured 1.2 and 2.8 (Supardan and colleagues, 2019)."], "against_photoemission": "This very pair wasn't compared. In the check's MgO on GaN, the insulator's conduction edge over the channel's valence edge is 2.91 eV below one group's measured value, and the barrier for holes is 1.12 eV above one group's measured value. This design may miss by another amount.", "quench_ps": 13.8, "partly_crystallised": false, "strongest_bragg_peak_of_the_cations": 0.147, "barriers_ev": {"electrons": 0.941, "holes": 0.826}, "r2scan_gap_at_one_k_point_ev": 1.639, "largest_force_left_ev_angstrom": 0.084, "structure_from_learned_potential": {"lattice_angstrom": [[9.567, 5.524, 0.0], [-9.567, 5.524, 0.0], [0.0, 0.0, 50.674]], "sites_fractional": [["Ga", 0.9978, 0.5002, 0.5582], ["Ga", 0.1646, 0.8349, 0.5572], ["Ga", 0.0033, 0.0064, 0.5536], ["Ga", 0.1631, 0.3334, 0.5418], ["Ga", 0.3298, 0.6619, 0.5565], ["Ga", 0.3335, 0.1682, 0.554], ["Ga", 0.5001, 0.498, 0.5536], ["Ga", 0.6663, 0.8311, 0.5529], ["Ga", 0.4966, 0.9972, 0.5536], ["Ga", 0.6661, 0.3316, 0.5542], ["Ga", 0.8348, 0.6701, 0.5527], ["Ga", 0.8322, 0.1619, 0.5556], ["N", 0.1635, 0.6648, 0.5433], ["N", 0.3303, 0.999, 0.5416], ["N", 0.1692, 0.1685, 0.5395], ["N", 0.334, 0.5, 0.5403], ["N", 0.4959, 0.8289, 0.5417], ["N", 0.5014, 0.3324, 0.5407], ["N", 0.6644, 0.6644, 0.5403], ["N", 0.8333, 0.0005, 0.5406], ["N", 0.6669, 0.1656, 0.5416], ["N", 0.8333, 0.4993, 0.542], ["N", 0.0022, 0.8372, 0.5412], ["N", 0.9946, 0.3332, 0.5417], ["Ga", 0.166, 0.6666, 0.5042], ["Ga", 0.3324, 0.9988, 0.5031], ["Ga", 0.1671, 0.1631, 0.5009], ["Ga", 0.3377, 0.5045, 0.5013], ["Ga", 0.4993, 0.8328, 0.503], ["Ga", 0.5005, 0.3331, 0.5026], ["Ga", 0.667, 0.6668, 0.5022], ["Ga", 0.8333, 0.0002, 0.5026], ["Ga", 0.6662, 0.1664, 0.503], ["Ga", 0.8333, 0.4998, 0.5032], ["Ga", 0.0011, 0.8336, 0.5029], ["Ga", 0.9944, 0.3336, 0.5018], ["N", 0.0, 0.5, 0.4898], ["N", 0.1667, 0.8333, 0.4898], ["N", 0.0, 0.0, 0.4898], ["N", 0.1667, 0.3333, 0.4898], ["N", 0.3333, 0.6667, 0.4898], ["N", 0.3333, 0.1667, 0.4898], ["N", 0.5, 0.5, 0.4898], ["N", 0.6667, 0.8333, 0.4898], ["N", 0.5, 0.0, 0.4898], ["N", 0.6667, 0.3333, 0.4898], ["N", 0.8333, 0.6667, 0.4898], ["N", 0.8333, 0.1667, 0.4898], ["Ga", 0.0, 0.5, 0.4512], ["Ga", 0.1667, 0.8333, 0.4512], ["Ga", 0.0, 0.0, 0.4512], ["Ga", 0.1667, 0.3333, 0.4512], ["Ga", 0.3333, 0.6667, 0.4512], ["Ga", 0.3333, 0.1667, 0.4512], ["Ga", 0.5, 0.5, 0.4512], ["Ga", 0.6667, 0.8333, 0.4512], ["Ga", 0.5, 0.0, 0.4512], ["Ga", 0.6667, 0.3333, 0.4512], ["Ga", 0.8333, 0.6667, 0.4512], ["Ga", 0.8333, 0.1667, 0.4512], ["N", 0.1667, 0.6667, 0.4386], ["N", 0.3333, 1.0, 0.4386], ["N", 0.1667, 0.1667, 0.4386], ["N", 0.3333, 0.5, 0.4386], ["N", 0.5, 0.8333, 0.4386], ["N", 0.5, 0.3333, 0.4386], ["N", 0.6667, 0.6667, 0.4386], ["N", 0.8333, 1.0, 0.4386], ["N", 0.6667, 0.1667, 0.4386], ["N", 0.8333, 0.5, 0.4386], ["N", 0.0, 0.8333, 0.4386], ["N", 1.0, 0.3333, 0.4386], ["Ga", 0.1667, 0.6667, 0.3999], ["Ga", 0.3333, 1.0, 0.3999], ["Ga", 0.1667, 0.1667, 0.3999], ["Ga", 0.3333, 0.5, 0.3999], ["Ga", 0.5, 0.8333, 0.3999], ["Ga", 0.5, 0.3333, 0.3999], ["Ga", 0.6667, 0.6667, 0.3999], ["Ga", 0.8333, 1.0, 0.3999], ["Ga", 0.6667, 0.1667, 0.3999], ["Ga", 0.8333, 0.5, 0.3999], ["Ga", 0.0, 0.8333, 0.3999], ["Ga", 1.0, 0.3333, 0.3999], ["N", 0.0, 0.5, 0.3873], ["N", 0.1667, 0.8333, 0.3873], ["N", 0.0, 0.0, 0.3873], ["N", 0.1667, 0.3333, 0.3873], ["N", 0.3333, 0.6667, 0.3873], ["N", 0.3333, 0.1667, 0.3873], ["N", 0.5, 0.5, 0.3873], ["N", 0.6667, 0.8333, 0.3873], ["N", 0.5, 0.0, 0.3873], ["N", 0.6667, 0.3333, 0.3873], ["N", 0.8333, 0.6667, 0.3873], ["N", 0.8333, 0.1667, 0.3873], ["Ga", 0.0, 0.5, 0.3487], ["Ga", 0.1667, 0.8333, 0.3487], ["Ga", 0.0, 0.0, 0.3487], ["Ga", 0.1667, 0.3333, 0.3487], ["Ga", 0.3333, 0.6667, 0.3487], ["Ga", 0.3333, 0.1667, 0.3487], ["Ga", 0.5, 0.5, 0.3487], ["Ga", 0.6667, 0.8333, 0.3487], ["Ga", 0.5, 0.0, 0.3487], ["Ga", 0.6667, 0.3333, 0.3487], ["Ga", 0.8333, 0.6667, 0.3487], ["Ga", 0.8333, 0.1667, 0.3487], ["N", 0.1667, 0.6667, 0.336], ["N", 0.3333, 1.0, 0.336], ["N", 0.1667, 0.1667, 0.336], ["N", 0.3333, 0.5, 0.336], ["N", 0.5, 0.8333, 0.336], ["N", 0.5, 0.3333, 0.336], ["N", 0.6667, 0.6667, 0.336], ["N", 0.8333, 1.0, 0.336], ["N", 0.6667, 0.1667, 0.336], ["N", 0.8333, 0.5, 0.336], ["N", 0.0, 0.8333, 0.336], ["N", 1.0, 0.3333, 0.336], ["H", 0.3333, 1.0, 0.3159], ["H", 0.1667, 0.1667, 0.3159], ["H", 0.3333, 0.5, 0.3159], ["H", 0.5, 0.8333, 0.3159], ["H", 0.6667, 0.6667, 0.3159], ["H", 0.6667, 0.1667, 0.3159], ["H", 0.8333, 0.5, 0.3159], ["H", 0.0, 0.8333, 0.3159], ["H", 1.0, 0.3333, 0.3159], ["Ga", 0.0039, 0.5031, 0.9988], ["Ga", 0.1606, 0.8297, 0.9992], ["Ga", 0.0061, 0.0043, 0.9992], ["Ga", 0.1671, 0.3307, 0.0124], ["Ga", 0.333, 0.664, 1.0], ["Ga", 0.3407, 0.1895, 0.0034], ["Ga", 0.4859, 0.4791, 0.0005], ["Ga", 0.6756, 0.8339, 0.9979], ["Ga", 0.4935, 0.9998, 0.9996], ["Ga", 0.6697, 0.3306, 0.999], ["Ga", 0.8274, 0.6588, 0.9966], ["Ga", 0.8323, 0.163, 0.9978], ["N", 0.1683, 0.6676, 0.013], ["N", 0.3272, 0.0068, 0.0116], ["N", 0.1666, 0.1639, 0.0162], ["N", 0.3345, 0.5002, 0.0147], ["N", 0.5035, 0.8334, 0.0109], ["N", 0.5141, 0.3361, 0.0156], ["N", 0.6574, 0.6571, 0.0102], ["N", 0.837, 0.001, 0.0122], ["N", 0.6678, 0.1633, 0.0121], ["N", 0.8363, 0.4987, 0.0118], ["N", 0.992, 0.8295, 0.0113], ["N", 0.9983, 0.3319, 0.0123], ["Ga", 0.1666, 0.6668, 0.0511], ["Ga", 0.3324, 1.0, 0.0507], ["Ga", 0.166, 0.1622, 0.0539], ["Ga", 0.3376, 0.5043, 0.0531], ["Ga", 0.5017, 0.8341, 0.0502], ["Ga", 0.5029, 0.3342, 0.0528], ["Ga", 0.6665, 0.666, 0.0499], ["Ga", 0.8337, 0.0003, 0.0506], ["Ga", 0.6666, 0.1664, 0.0506], ["Ga", 0.8331, 0.5003, 0.0503], ["Ga", 0.9983, 0.832, 0.0502], ["Ga", 0.9949, 0.3332, 0.052], ["N", 0.0, 0.5, 0.0639], ["N", 0.1667, 0.8333, 0.0639], ["N", 0.0, 0.0, 0.0639], ["N", 0.1667, 0.3333, 0.0639], ["N", 0.3333, 0.6667, 0.0639], ["N", 0.3333, 0.1667, 0.0639], ["N", 0.5, 0.5, 0.0639], ["N", 0.6667, 0.8333, 0.0639], ["N", 0.5, 0.0, 0.0639], ["N", 0.6667, 0.3333, 0.0639], ["N", 0.8333, 0.6667, 0.0639], ["N", 0.8333, 0.1667, 0.0639], ["Ga", 0.0, 0.5, 0.1025], ["Ga", 0.1667, 0.8333, 0.1025], ["Ga", 0.0, 0.0, 0.1025], ["Ga", 0.1667, 0.3333, 0.1025], ["Ga", 0.3333, 0.6667, 0.1025], ["Ga", 0.3333, 0.1667, 0.1025], ["Ga", 0.5, 0.5, 0.1025], ["Ga", 0.6667, 0.8333, 0.1025], ["Ga", 0.5, 0.0, 0.1025], ["Ga", 0.6667, 0.3333, 0.1025], ["Ga", 0.8333, 0.6667, 0.1025], ["Ga", 0.8333, 0.1667, 0.1025], ["N", 0.1667, 0.6667, 0.1151], ["N", 0.3333, 1.0, 0.1151], ["N", 0.1667, 0.1667, 0.1151], ["N", 0.3333, 0.5, 0.1151], ["N", 0.5, 0.8333, 0.1151], ["N", 0.5, 0.3333, 0.1151], ["N", 0.6667, 0.6667, 0.1151], ["N", 0.8333, 1.0, 0.1151], ["N", 0.6667, 0.1667, 0.1151], ["N", 0.8333, 0.5, 0.1151], ["N", 0.0, 0.8333, 0.1151], ["N", 1.0, 0.3333, 0.1151], ["Ga", 0.1667, 0.6667, 0.1538], ["Ga", 0.3333, 1.0, 0.1538], ["Ga", 0.1667, 0.1667, 0.1538], ["Ga", 0.3333, 0.5, 0.1538], ["Ga", 0.5, 0.8333, 0.1538], ["Ga", 0.5, 0.3333, 0.1538], ["Ga", 0.6667, 0.6667, 0.1538], ["Ga", 0.8333, 1.0, 0.1538], ["Ga", 0.6667, 0.1667, 0.1538], ["Ga", 0.8333, 0.5, 0.1538], ["Ga", 0.0, 0.8333, 0.1538], ["Ga", 1.0, 0.3333, 0.1538], ["N", 0.0, 0.5, 0.1664], ["N", 0.1667, 0.8333, 0.1664], ["N", 0.0, 0.0, 0.1664], ["N", 0.1667, 0.3333, 0.1664], ["N", 0.3333, 0.6667, 0.1664], ["N", 0.3333, 0.1667, 0.1664], ["N", 0.5, 0.5, 0.1664], ["N", 0.6667, 0.8333, 0.1664], ["N", 0.5, 0.0, 0.1664], ["N", 0.6667, 0.3333, 0.1664], ["N", 0.8333, 0.6667, 0.1664], ["N", 0.8333, 0.1667, 0.1664], ["Ga", 0.0, 0.5, 0.205], ["Ga", 0.1667, 0.8333, 0.205], ["Ga", 0.0, 0.0, 0.205], ["Ga", 0.1667, 0.3333, 0.205], ["Ga", 0.3333, 0.6667, 0.205], ["Ga", 0.3333, 0.1667, 0.205], ["Ga", 0.5, 0.5, 0.205], ["Ga", 0.6667, 0.8333, 0.205], ["Ga", 0.5, 0.0, 0.205], ["Ga", 0.6667, 0.3333, 0.205], ["Ga", 0.8333, 0.6667, 0.205], ["Ga", 0.8333, 0.1667, 0.205], ["N", 0.1667, 0.6667, 0.2176], ["N", 0.3333, 1.0, 0.2176], ["N", 0.1667, 0.1667, 0.2176], ["N", 0.3333, 0.5, 0.2176], ["N", 0.5, 0.8333, 0.2176], ["N", 0.5, 0.3333, 0.2176], ["N", 0.6667, 0.6667, 0.2176], ["N", 0.8333, 1.0, 0.2176], ["N", 0.6667, 0.1667, 0.2176], ["N", 0.8333, 0.5, 0.2176], ["N", 0.0, 0.8333, 0.2176], ["N", 1.0, 0.3333, 0.2176], ["H", 0.3333, 1.0, 0.2378], ["H", 0.1667, 0.1667, 0.2378], ["H", 0.3333, 0.5, 0.2378], ["H", 0.5, 0.8333, 0.2378], ["H", 0.6667, 0.6667, 0.2378], ["H", 0.6667, 0.1667, 0.2378], ["H", 0.8333, 0.5, 0.2378], ["H", 0.0, 0.8333, 0.2378], ["H", 1.0, 0.3333, 0.2378], ["O", 0.6566, 0.3288, 0.5924], ["O", 0.1853, 0.263, 0.6425], ["O", 0.2123, 0.3745, 0.857], ["O", 0.365, 0.3247, 0.9746], ["Mg", 0.6308, 0.6836, 0.8851], ["O", 0.9717, 0.4741, 0.5941], ["O", 0.6893, 0.0094, 0.8077], ["O", 0.9464, 0.0623, 0.9088], ["O", 0.4977, 0.9633, 0.6885], ["O", 0.7498, 0.821, 0.8547], ["O", 0.3138, 0.6262, 0.9649], ["Sr", 0.9875, 0.5848, 0.7441], ["Mg", 0.1234, 0.4524, 0.7815], ["O", 0.4761, 0.0033, 0.9641], ["Mg", 0.6576, 0.9875, 0.6036], ["O", 0.5842, 0.8989, 0.6381], ["Mg", 0.647, 0.1486, 0.9484], ["Sr", 0.1706, 0.0315, 0.6228], ["O", 0.4442, 0.366, 0.6904], ["Mg", 0.8862, 0.0264, 0.9461], ["Sr", 0.1419, 0.1449, 0.7709], ["Mg", 0.0124, 0.3, 0.7138], ["O", 0.8919, 0.9644, 0.7796], ["O", 0.4073, 0.5229, 0.8141], ["Mg", 0.1771, 0.6693, 0.9486], ["Sr", 0.02, 0.4153, 0.8415], ["O", 0.6195, 0.7296, 0.7653], ["Sr", 0.9233, 0.1233, 0.6497], ["Sr", 0.5909, 0.3414, 0.6596], ["O", 0.9722, 0.484, 0.7906], ["O", 0.253, 0.7083, 0.9126], ["Sr", 0.837, 0.2289, 0.7783], ["O", 0.3654, 0.6062, 0.6576], ["O", 0.0662, 0.974, 0.8591], ["O", 0.1543, 0.8156, 0.9635], ["O", 0.3855, 0.4121, 0.7514], ["O", 0.8929, 0.1278, 0.6953], ["Mg", 0.2928, 0.2729, 0.7163], ["Sr", 0.4798, 0.3925, 0.9301], ["Sr", 0.9814, 0.6607, 0.8919], ["O", 0.8353, 0.1656, 0.9609], ["Mg", 0.8101, 0.3057, 0.6086], ["O", 0.4245, 0.1004, 0.6413], ["O", 0.1867, 0.7854, 0.7212], ["Mg", 0.7001, 0.9261, 0.7744], ["O", 0.6183, 0.0498, 0.915], ["Sr", 0.1748, 0.6069, 0.6857], ["O", 0.5001, 0.0021, 0.5902], ["Mg", 0.1185, 0.8919, 0.7423], ["Sr", 0.8657, 0.9397, 0.721], ["O", 0.0165, 0.0339, 0.5889], ["Sr", 0.5765, 0.5896, 0.7203], ["O", 0.8072, 0.2185, 0.8546], ["Sr", 0.2655, 0.0446, 0.9486], ["Sr", 0.5185, 0.3725, 0.7955], ["Mg", 0.8321, 0.4704, 0.947], ["Mg", 0.9047, 0.9106, 0.8826], ["Mg", 0.4141, 0.5078, 0.8532], ["Mg", 0.8595, 0.8624, 0.6015], ["Mg", 0.5654, 0.0484, 0.6531], ["Mg", 0.4377, 0.5834, 0.7773], ["O", 0.8232, 0.7404, 0.9033], ["O", 0.883, 0.5611, 0.8489], ["O", 0.6907, 0.7731, 0.6882], ["Mg", 0.8138, 0.757, 0.7751], ["O", 0.7381, 0.2282, 0.6449], ["O", 0.5899, 0.5143, 0.8626], ["O", 0.9165, 0.8896, 0.6386], ["Mg", 0.2352, 0.3332, 0.8211], ["O", 0.3235, 0.625, 0.5917], ["O", 0.0099, 0.4966, 0.9623], ["O", 0.056, 0.0678, 0.9653], ["O", 0.1683, 0.0721, 0.7237], ["Mg", 0.269, 0.4928, 0.7351], ["Mg", 0.5113, 0.7787, 0.68], ["Mg", 0.3387, 0.5829, 0.904], ["O", 0.9036, 0.7511, 0.742], ["O", 0.16, 0.8369, 0.5932], ["Mg", 0.4801, 0.1565, 0.604], ["O", 0.6591, 0.3189, 0.9626], ["Sr", 0.9074, 0.0332, 0.8267], ["O", 0.6824, 0.8405, 0.5891], ["Sr", 0.7104, 0.1629, 0.7075], ["O", 0.9197, 0.4124, 0.7106], ["O", 0.3725, 0.1568, 0.9083], ["Sr", 0.2383, 0.9808, 0.8226], ["O", 0.8233, 0.1563, 0.592], ["O", 0.2623, 0.3913, 0.9168], ["O", 0.3319, 0.1831, 0.5898], ["Sr", 0.41, 0.9673, 0.8902], ["O", 0.8295, 0.4309, 0.909], ["O", 0.7239, 0.8536, 0.9619], ["Sr", 0.2695, 0.9587, 0.6853], ["Sr", 0.4098, 0.8368, 0.7409], ["Sr", 0.2375, 0.3537, 0.6004], ["O", 0.0679, 0.3323, 0.7507], ["Sr", 0.5217, 0.808, 0.8337], ["O", 0.2857, 0.6121, 0.7667], ["Mg", 0.6451, 0.1287, 0.8293], ["O", 0.4488, 0.673, 0.8727], ["O", 0.1831, 0.9413, 0.7779], ["Mg", 0.6667, 0.5069, 0.6019], ["Sr", 0.3246, 0.8033, 0.6198], ["O", 0.4938, 0.4879, 0.5897], ["O", 0.0581, 0.2872, 0.8062], ["Sr", 0.1414, 0.3543, 0.9541], ["O", 0.6835, 0.0383, 0.7469], ["Mg", 0.8357, 0.499, 0.8109], ["Mg", 0.7772, 0.742, 0.6589], ["Sr", 0.9809, 0.6605, 0.621], ["Sr", 0.5198, 0.6648, 0.6203], ["O", 0.6983, 0.5665, 0.6392], ["Mg", 0.3046, 0.4089, 0.6691], ["O", 0.678, 0.3018, 0.8119], ["O", 0.2015, 0.3807, 0.702], ["Sr", 0.1891, 0.1911, 0.8865], ["O", 0.8261, 0.6775, 0.5889], ["O", 0.4597, 0.9942, 0.8444], ["O", 0.7534, 0.6131, 0.8027], ["O", 0.7986, 0.6194, 0.9612], ["O", 0.158, 0.7673, 0.6548], ["O", 0.2947, 0.2078, 0.8111], ["Mg", 0.7357, 0.7148, 0.9378], ["Sr", 0.5099, 0.8249, 0.9406], ["Mg", 0.7572, 0.6531, 0.8407], ["Sr", 0.6783, 0.3576, 0.869], ["Sr", 0.842, 0.2029, 0.8998], ["O", 0.5469, 0.6378, 0.9216], ["O", 0.4053, 0.6652, 0.7135]]}, "structure_after_r2scan": {"lattice_angstrom": [[9.567, 5.524, 0.0], [-9.567, 5.524, 0.0], [0.0, 0.0, 50.674]], "sites_fractional": [["Ga", 0.9986, 0.5029, 0.558], ["Ga", 0.1655, 0.8366, 0.5571], ["Ga", 0.0044, 0.0078, 0.5535], ["Ga", 0.1637, 0.3346, 0.5422], ["Ga", 0.3308, 0.6644, 0.5565], ["Ga", 0.3339, 0.1698, 0.5539], ["Ga", 0.5011, 0.4999, 0.5536], ["Ga", 0.6669, 0.8332, 0.5531], ["Ga", 0.4973, 0.9996, 0.5537], ["Ga", 0.667, 0.334, 0.5541], ["Ga", 0.8365, 0.6728, 0.5527], ["Ga", 0.8327, 0.1637, 0.5554], ["N", 0.1646, 0.6668, 0.5432], ["N", 0.3312, 0.0009, 0.5416], ["N", 0.1699, 0.1699, 0.5393], ["N", 0.3347, 0.5015, 0.5404], ["N", 0.4971, 0.8314, 0.5417], ["N", 0.5021, 0.3344, 0.5407], ["N", 0.6655, 0.6668, 0.5404], ["N", 0.8341, 0.0021, 0.5406], ["N", 0.6676, 0.1678, 0.5415], ["N", 0.8341, 0.5017, 0.5419], ["N", 0.0035, 0.8391, 0.5411], ["N", 0.9957, 0.3352, 0.5417], ["Ga", 0.1661, 0.6671, 0.5042], ["Ga", 0.3324, 0.999, 0.5032], ["Ga", 0.1672, 0.1634, 0.501], ["Ga", 0.3378, 0.5046, 0.5016], ["Ga", 0.4995, 0.8332, 0.5031], ["Ga", 0.5007, 0.3333, 0.5026], ["Ga", 0.6671, 0.6671, 0.5024], ["Ga", 0.8333, 0.0003, 0.5026], ["Ga", 0.6662, 0.1667, 0.5031], ["Ga", 0.8334, 0.5002, 0.5033], ["Ga", 0.0013, 0.8339, 0.5029], ["Ga", 0.9944, 0.3338, 0.502], ["N", 0.0, 0.5, 0.4898], ["N", 0.1667, 0.8333, 0.4898], ["N", 0.0, 0.0, 0.4898], ["N", 0.1667, 0.3333, 0.4898], ["N", 0.3333, 0.6667, 0.4898], ["N", 0.3333, 0.1667, 0.4898], ["N", 0.5, 0.5, 0.4898], ["N", 0.6667, 0.8333, 0.4898], ["N", 0.5, 0.0, 0.4898], ["N", 0.6667, 0.3333, 0.4898], ["N", 0.8333, 0.6667, 0.4898], ["N", 0.8333, 0.1667, 0.4898], ["Ga", 0.0, 0.5, 0.4512], ["Ga", 0.1667, 0.8333, 0.4512], ["Ga", 0.0, 0.0, 0.4512], ["Ga", 0.1667, 0.3333, 0.4512], ["Ga", 0.3333, 0.6667, 0.4512], ["Ga", 0.3333, 0.1667, 0.4512], ["Ga", 0.5, 0.5, 0.4512], ["Ga", 0.6667, 0.8333, 0.4512], ["Ga", 0.5, 0.0, 0.4512], ["Ga", 0.6667, 0.3333, 0.4512], ["Ga", 0.8333, 0.6667, 0.4512], ["Ga", 0.8333, 0.1667, 0.4512], ["N", 0.1667, 0.6667, 0.4386], ["N", 0.3333, 1.0, 0.4386], ["N", 0.1667, 0.1667, 0.4386], ["N", 0.3333, 0.5, 0.4386], ["N", 0.5, 0.8333, 0.4386], ["N", 0.5, 0.3333, 0.4386], ["N", 0.6667, 0.6667, 0.4386], ["N", 0.8333, 1.0, 0.4386], ["N", 0.6667, 0.1667, 0.4386], ["N", 0.8333, 0.5, 0.4386], ["N", 0.0, 0.8333, 0.4386], ["N", 1.0, 0.3333, 0.4386], ["Ga", 0.1667, 0.6667, 0.3999], ["Ga", 0.3333, 1.0, 0.3999], ["Ga", 0.1667, 0.1667, 0.3999], ["Ga", 0.3333, 0.5, 0.3999], ["Ga", 0.5, 0.8333, 0.3999], ["Ga", 0.5, 0.3333, 0.3999], ["Ga", 0.6667, 0.6667, 0.3999], ["Ga", 0.8333, 1.0, 0.3999], ["Ga", 0.6667, 0.1667, 0.3999], ["Ga", 0.8333, 0.5, 0.3999], ["Ga", 0.0, 0.8333, 0.3999], ["Ga", 1.0, 0.3333, 0.3999], ["N", 0.0, 0.5, 0.3873], ["N", 0.1667, 0.8333, 0.3873], ["N", 0.0, 0.0, 0.3873], ["N", 0.1667, 0.3333, 0.3873], ["N", 0.3333, 0.6667, 0.3873], ["N", 0.3333, 0.1667, 0.3873], ["N", 0.5, 0.5, 0.3873], ["N", 0.6667, 0.8333, 0.3873], ["N", 0.5, 0.0, 0.3873], ["N", 0.6667, 0.3333, 0.3873], ["N", 0.8333, 0.6667, 0.3873], ["N", 0.8333, 0.1667, 0.3873], ["Ga", 0.0, 0.5, 0.3487], ["Ga", 0.1667, 0.8333, 0.3487], ["Ga", 0.0, 0.0, 0.3487], ["Ga", 0.1667, 0.3333, 0.3487], ["Ga", 0.3333, 0.6667, 0.3487], ["Ga", 0.3333, 0.1667, 0.3487], ["Ga", 0.5, 0.5, 0.3487], ["Ga", 0.6667, 0.8333, 0.3487], ["Ga", 0.5, 0.0, 0.3487], ["Ga", 0.6667, 0.3333, 0.3487], ["Ga", 0.8333, 0.6667, 0.3487], ["Ga", 0.8333, 0.1667, 0.3487], ["N", 0.1667, 0.6667, 0.336], ["N", 0.3333, 1.0, 0.336], ["N", 0.1667, 0.1667, 0.336], ["N", 0.3333, 0.5, 0.336], ["N", 0.5, 0.8333, 0.336], ["N", 0.5, 0.3333, 0.336], ["N", 0.6667, 0.6667, 0.336], ["N", 0.8333, 1.0, 0.336], ["N", 0.6667, 0.1667, 0.336], ["N", 0.8333, 0.5, 0.336], ["N", 0.0, 0.8333, 0.336], ["N", 1.0, 0.3333, 0.336], ["H", 0.3333, 1.0, 0.3159], ["H", 0.1667, 0.1667, 0.3159], ["H", 0.3333, 0.5, 0.3159], ["H", 0.5, 0.8333, 0.3159], ["H", 0.6667, 0.6667, 0.3159], ["H", 0.6667, 0.1667, 0.3159], ["H", 0.8333, 0.5, 0.3159], ["H", 0.0, 0.8333, 0.3159], ["H", 1.0, 0.3333, 0.3159], ["Ga", 0.0032, 0.5014, 0.9985], ["Ga", 0.1605, 0.8288, 0.9984], ["Ga", 0.0038, 0.0028, 0.9991], ["Ga", 0.1685, 0.3297, 0.0109], ["Ga", 0.3329, 0.6643, 0.9992], ["Ga", 0.3402, 0.1881, 0.0032], ["Ga", 0.4867, 0.48, 0.0006], ["Ga", 0.6751, 0.8342, 0.9974], ["Ga", 0.4922, 0.9949, 0.9987], ["Ga", 0.6678, 0.3277, 0.9989], ["Ga", 0.8289, 0.6572, 0.9974], ["Ga", 0.8318, 0.1623, 0.9977], ["N", 0.1679, 0.6671, 0.0126], ["N", 0.3277, 0.0058, 0.0111], ["N", 0.1661, 0.1626, 0.016], ["N", 0.3346, 0.5004, 0.0143], ["N", 0.503, 0.831, 0.0111], ["N", 0.5131, 0.3356, 0.0154], ["N", 0.6589, 0.6576, 0.0101], ["N", 0.8362, 0.0005, 0.0122], ["N", 0.6658, 0.1605, 0.0119], ["N", 0.8353, 0.4953, 0.012], ["N", 0.9932, 0.8293, 0.0113], ["N", 0.9993, 0.3311, 0.012], ["Ga", 0.1666, 0.6669, 0.0508], ["Ga", 0.3324, 1.0, 0.0503], ["Ga", 0.1659, 0.1627, 0.0536], ["Ga", 0.3369, 0.5039, 0.0527], ["Ga", 0.5016, 0.8337, 0.05], ["Ga", 0.5029, 0.3342, 0.0527], ["Ga", 0.6664, 0.6662, 0.0498], ["Ga", 0.8334, 0.0001, 0.0505], ["Ga", 0.6661, 0.1658, 0.0503], ["Ga", 0.833, 0.4996, 0.0504], ["Ga", 0.9987, 0.8322, 0.0501], ["Ga", 0.9956, 0.3331, 0.0516], ["N", 0.0, 0.5, 0.0639], ["N", 0.1667, 0.8333, 0.0639], ["N", 0.0, 0.0, 0.0639], ["N", 0.1667, 0.3333, 0.0639], ["N", 0.3333, 0.6667, 0.0639], ["N", 0.3333, 0.1667, 0.0639], ["N", 0.5, 0.5, 0.0639], ["N", 0.6667, 0.8333, 0.0639], ["N", 0.5, 0.0, 0.0639], ["N", 0.6667, 0.3333, 0.0639], ["N", 0.8333, 0.6667, 0.0639], ["N", 0.8333, 0.1667, 0.0639], ["Ga", 0.0, 0.5, 0.1025], ["Ga", 0.1667, 0.8333, 0.1025], ["Ga", 0.0, 0.0, 0.1025], ["Ga", 0.1667, 0.3333, 0.1025], ["Ga", 0.3333, 0.6667, 0.1025], ["Ga", 0.3333, 0.1667, 0.1025], ["Ga", 0.5, 0.5, 0.1025], ["Ga", 0.6667, 0.8333, 0.1025], ["Ga", 0.5, 0.0, 0.1025], ["Ga", 0.6667, 0.3333, 0.1025], ["Ga", 0.8333, 0.6667, 0.1025], ["Ga", 0.8333, 0.1667, 0.1025], ["N", 0.1667, 0.6667, 0.1151], ["N", 0.3333, 1.0, 0.1151], ["N", 0.1667, 0.1667, 0.1151], ["N", 0.3333, 0.5, 0.1151], ["N", 0.5, 0.8333, 0.1151], ["N", 0.5, 0.3333, 0.1151], ["N", 0.6667, 0.6667, 0.1151], ["N", 0.8333, 1.0, 0.1151], ["N", 0.6667, 0.1667, 0.1151], ["N", 0.8333, 0.5, 0.1151], ["N", 0.0, 0.8333, 0.1151], ["N", 1.0, 0.3333, 0.1151], ["Ga", 0.1667, 0.6667, 0.1538], ["Ga", 0.3333, 1.0, 0.1538], ["Ga", 0.1667, 0.1667, 0.1538], ["Ga", 0.3333, 0.5, 0.1538], ["Ga", 0.5, 0.8333, 0.1538], ["Ga", 0.5, 0.3333, 0.1538], ["Ga", 0.6667, 0.6667, 0.1538], ["Ga", 0.8333, 1.0, 0.1538], ["Ga", 0.6667, 0.1667, 0.1538], ["Ga", 0.8333, 0.5, 0.1538], ["Ga", 0.0, 0.8333, 0.1538], ["Ga", 1.0, 0.3333, 0.1538], ["N", 0.0, 0.5, 0.1664], ["N", 0.1667, 0.8333, 0.1664], ["N", 0.0, 0.0, 0.1664], ["N", 0.1667, 0.3333, 0.1664], ["N", 0.3333, 0.6667, 0.1664], ["N", 0.3333, 0.1667, 0.1664], ["N", 0.5, 0.5, 0.1664], ["N", 0.6667, 0.8333, 0.1664], ["N", 0.5, 0.0, 0.1664], ["N", 0.6667, 0.3333, 0.1664], ["N", 0.8333, 0.6667, 0.1664], ["N", 0.8333, 0.1667, 0.1664], ["Ga", 0.0, 0.5, 0.205], ["Ga", 0.1667, 0.8333, 0.205], ["Ga", 0.0, 0.0, 0.205], ["Ga", 0.1667, 0.3333, 0.205], ["Ga", 0.3333, 0.6667, 0.205], ["Ga", 0.3333, 0.1667, 0.205], ["Ga", 0.5, 0.5, 0.205], ["Ga", 0.6667, 0.8333, 0.205], ["Ga", 0.5, 0.0, 0.205], ["Ga", 0.6667, 0.3333, 0.205], ["Ga", 0.8333, 0.6667, 0.205], ["Ga", 0.8333, 0.1667, 0.205], ["N", 0.1667, 0.6667, 0.2176], ["N", 0.3333, 1.0, 0.2176], ["N", 0.1667, 0.1667, 0.2176], ["N", 0.3333, 0.5, 0.2176], ["N", 0.5, 0.8333, 0.2176], ["N", 0.5, 0.3333, 0.2176], ["N", 0.6667, 0.6667, 0.2176], ["N", 0.8333, 1.0, 0.2176], ["N", 0.6667, 0.1667, 0.2176], ["N", 0.8333, 0.5, 0.2176], ["N", 0.0, 0.8333, 0.2176], ["N", 1.0, 0.3333, 0.2176], ["H", 0.3333, 1.0, 0.2378], ["H", 0.1667, 0.1667, 0.2378], ["H", 0.3333, 0.5, 0.2378], ["H", 0.5, 0.8333, 0.2378], ["H", 0.6667, 0.6667, 0.2378], ["H", 0.6667, 0.1667, 0.2378], ["H", 0.8333, 0.5, 0.2378], ["H", 0.0, 0.8333, 0.2378], ["H", 1.0, 0.3333, 0.2378], ["O", 0.6588, 0.3349, 0.5921], ["O", 0.1906, 0.2736, 0.6431], ["O", 0.2309, 0.4342, 0.8598], ["O", 0.36, 0.3224, 0.9744], ["Mg", 0.6472, 0.6998, 0.888], ["O", 0.9728, 0.4806, 0.5939], ["O", 0.6915, 0.031, 0.8076], ["O", 0.9611, 0.0923, 0.9088], ["O", 0.5037, 0.9826, 0.6888], ["O", 0.7582, 0.844, 0.8561], ["O", 0.3113, 0.6268, 0.964], ["Sr", 0.9972, 0.6093, 0.7438], ["Mg", 0.131, 0.48, 0.7819], ["O", 0.4726, 0.9857, 0.9633], ["Mg", 0.6586, 0.9931, 0.6041], ["O", 0.5832, 0.9068, 0.6384], ["Mg", 0.6421, 0.1355, 0.9488], ["Sr", 0.1729, 0.034, 0.623], ["O", 0.4501, 0.3817, 0.6906], ["Mg", 0.8848, 0.031, 0.9451], ["Sr", 0.1536, 0.1761, 0.7724], ["Mg", 0.0206, 0.321, 0.7142], ["O", 0.8996, 0.994, 0.7788], ["O", 0.4232, 0.561, 0.8154], ["Mg", 0.1717, 0.6659, 0.9477], ["Sr", 0.0168, 0.4408, 0.8414], ["O", 0.6296, 0.7559, 0.7639], ["Sr", 0.9302, 0.1342, 0.6508], ["Sr", 0.5908, 0.3524, 0.6597], ["O", 0.9771, 0.5093, 0.7901], ["O", 0.2128, 0.6854, 0.9092], ["Sr", 0.8445, 0.2522, 0.7782], ["O", 0.3657, 0.6193, 0.6571], ["O", 0.07, 0.012, 0.8565], ["O", 0.1524, 0.8153, 0.9627], ["O", 0.3937, 0.4358, 0.7523], ["O", 0.9, 0.1475, 0.6959], ["Mg", 0.3007, 0.2938, 0.7171], ["Sr", 0.4814, 0.396, 0.9308], ["Sr", 0.9818, 0.6647, 0.8938], ["O", 0.8342, 0.1667, 0.9609], ["Mg", 0.8125, 0.3118, 0.6086], ["O", 0.4287, 0.1121, 0.6411], ["O", 0.1961, 0.8111, 0.7218], ["Mg", 0.7049, 0.95, 0.7745], ["O", 0.6175, 0.0452, 0.9144], ["Sr", 0.1819, 0.6279, 0.6863], ["O", 0.5009, 0.007, 0.5902], ["Mg", 0.1286, 0.9191, 0.7436], ["Sr", 0.8708, 0.9608, 0.7224], ["O", 0.019, 0.0371, 0.5886], ["Sr", 0.5826, 0.6097, 0.7206], ["O", 0.8133, 0.2354, 0.8538], ["Sr", 0.2545, 0.0457, 0.9483], ["Sr", 0.5258, 0.4039, 0.7966], ["Mg", 0.8269, 0.4627, 0.9473], ["Mg", 0.918, 0.9382, 0.8827], ["Mg", 0.4386, 0.5484, 0.8539], ["Mg", 0.8608, 0.8687, 0.6017], ["Mg", 0.5686, 0.0601, 0.6532], ["Mg", 0.4495, 0.6163, 0.7781], ["O", 0.8516, 0.776, 0.9049], ["O", 0.8901, 0.582, 0.8489], ["O", 0.6966, 0.7905, 0.688], ["Mg", 0.8236, 0.7844, 0.7754], ["O", 0.7426, 0.2382, 0.6449], ["O", 0.604, 0.5401, 0.8627], ["O", 0.9195, 0.899, 0.6386], ["Mg", 0.2476, 0.3752, 0.8235], ["O", 0.3262, 0.6304, 0.5916], ["O", 0.0071, 0.4926, 0.962], ["O", 0.0506, 0.0643, 0.965], ["O", 0.1742, 0.0944, 0.7239], ["Mg", 0.2767, 0.5149, 0.7357], ["Mg", 0.517, 0.7954, 0.6796], ["Mg", 0.2855, 0.5617, 0.8943], ["O", 0.915, 0.7757, 0.7428], ["O", 0.1613, 0.839, 0.5931], ["Mg", 0.4823, 0.1631, 0.6038], ["O", 0.6533, 0.3097, 0.9625], ["Sr", 0.9148, 0.061, 0.8268], ["O", 0.683, 0.8457, 0.5892], ["Sr", 0.7188, 0.186, 0.7069], ["O", 0.9319, 0.4371, 0.7096], ["O", 0.3621, 0.1574, 0.9078], ["Sr", 0.2499, 0.0152, 0.8238], ["O", 0.8229, 0.1612, 0.5917], ["O", 0.267, 0.4062, 0.9159], ["O", 0.333, 0.187, 0.5895], ["Sr", 0.4091, 0.9765, 0.8913], ["O", 0.8197, 0.4328, 0.9088], ["O", 0.725, 0.8568, 0.9616], ["Sr", 0.2747, 0.9799, 0.6859], ["Sr", 0.4217, 0.8618, 0.74], ["Sr", 0.2417, 0.3589, 0.6008], ["O", 0.074, 0.3573, 0.7513], ["Sr", 0.5424, 0.8434, 0.838], ["O", 0.2941, 0.6371, 0.7666], ["Mg", 0.6499, 0.1527, 0.8288], ["O", 0.4651, 0.7017, 0.8776], ["O", 0.1949, 0.9791, 0.7789], ["Mg", 0.6708, 0.5145, 0.6019], ["Sr", 0.3263, 0.8078, 0.6205], ["O", 0.497, 0.4935, 0.5898], ["O", 0.0705, 0.3194, 0.8076], ["Sr", 0.1379, 0.3532, 0.9524], ["O", 0.6906, 0.0637, 0.7467], ["Mg", 0.842, 0.5259, 0.8105], ["Mg", 0.7829, 0.7528, 0.6596], ["Sr", 0.9827, 0.6669, 0.6216], ["Sr", 0.5218, 0.6705, 0.6208], ["O", 0.7025, 0.5777, 0.6392], ["Mg", 0.3081, 0.4237, 0.6697], ["O", 0.684, 0.3287, 0.8124], ["O", 0.2099, 0.4007, 0.7028], ["Sr", 0.1995, 0.2151, 0.8853], ["O", 0.83, 0.6844, 0.5888], ["O", 0.4697, 0.0229, 0.8461], ["O", 0.7623, 0.6428, 0.8033], ["O", 0.8078, 0.6175, 0.9622], ["O", 0.1624, 0.7868, 0.6548], ["O", 0.3064, 0.2467, 0.8147], ["Mg", 0.7595, 0.7244, 0.9395], ["Sr", 0.505, 0.798, 0.9359], ["Mg", 0.7703, 0.6807, 0.8414], ["Sr", 0.6789, 0.3741, 0.8676], ["Sr", 0.8367, 0.2134, 0.8994], ["O", 0.579, 0.6343, 0.9237], ["O", 0.4105, 0.6852, 0.713]]}, "definitions": "The barrier for holes is the channel's valence edge less the insulator's, and that for electrons is the insulator's conduction edge less the channel's. By our own rule, the glass's valence edge passes over one filled level for every 20 anions, which in oxides usually puts it 0.2 to 0.7 eV under the highest, and with nitrogen can put it further. Its conduction edge passes over up to as many empty levels that are spread over fewer than ten atoms.", "run_times": ["r²SCAN and HSE06 on the channel's crystal (4 atoms): 11 s on 16 vCPUs (Intel Xeon).", "melt, quench and vibrations of the glass with PET-MAD, 6 runs (116 atoms): 2,060 to 2,735 s each on 4 vCPUs (AMD EPYC).", "r²SCAN relaxation of the glass in the DFT code, 6 runs (116 atoms): 131 to 851 s each on 16 vCPUs (AMD EPYC).", "levels of the glass in the DFT code, once with HSE06 and twice with dielectric-dependent PBE0, 6 runs (116 atoms): 345 to 571 s each on 16 vCPUs (AMD EPYC, Intel Xeon).", "melt and quench of the insulator on the channel with PET-MAD, 10 runs (297 atoms): 733 to 1,614 s each on 16 vCPUs (AMD EPYC, Intel Xeon).", "r²SCAN relaxation of the stack in the DFT code, 10 runs (387 atoms): 489 to 1,126 s each on 16 vCPUs (AMD EPYC, Intel Xeon)."]}